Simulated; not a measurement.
{"formula": "YMg2Al", "space_group": "P4/mmm", "property": "relaxed structure and formation energy", "method": {"name": "r²SCAN", "program": "dft", "known_error": "On alloys and other crystals with few anions or none in our tests, it missed measured formation enthalpies by 0.05 eV per atom and volumes by 1.5% on average. Its competing phases and elements may have used any of our builds. Put on one zero, their energies agreed within 0.13 meV per atom in nine of ten, but about one magnetic run in fifty ended in another state."}, "notes": ["A learned potential took the relaxation's first steps, and DFT finished it. No distortion of lower symmetry was looked for, except any that an order of spins or orbitals brings, so the crystal may be unstable against one.", "The hull is built from a list of measured and predicted phases of these elements, in the same method. Most of those were relaxed by a learned potential and then loosely by DFT, which in a few left the potential's cell as it was.", "In our tests the cohesive energies of 22 transition metals missed by 0.4 eV per atom on average, and a compound carries its elements' errors in proportion.", "The states at the Fermi level are averaged over about 0.1 eV.", "The formation energy is relative to hcp Y (ferromagnetic in r²SCAN, unlike the real metal; the moments lower that metal by about 40 meV per Y atom), hcp Mg and fcc Al.", "Our list of phases has no other structure of this formula, so none was compared."], "values": {"formation_energy_eV_per_atom": -0.224, "energy_above_hull_meV_per_atom": 49, "cohesive_energy_eV_per_atom": 3.01, "band_gap_eV": 0.0, "states_at_fermi_level_per_eV_per_atom": 0.49, "unenhanced_sommerfeld_coefficient_mJ_per_K2_per_mol_of_atoms": 1.17, "density_g_per_cm3": 2.98, "volume_Å3_per_atom": 22.91, "magnetic_order": "none", "dimensions_of_bonding": 3, "is_polar": false, "nearest_neighbours_Å": {"Mg–Mg": 3.11, "Y–Al": 3.11}, "neighbours": {"Y": "4 Al at 3.11 Å and 8 Mg at 3.23 Å [cuboctahedron]", "Mg": "4 Mg at 3.11 Å, 4 Y at 3.23 Å and 4 Al at 3.23 Å [cuboctahedron]", "Al": "4 Y at 3.11 Å and 8 Mg at 3.23 Å [cuboctahedron]"}, "lowest_mixture_of_other_formulas": [{"formula": "YMgAl", "space_group": "P-62m", "share_of_atoms": 0.75, "formation_energy_eV_per_atom": -0.364, "structure_is_from": "the Materials Project"}, {"formula": "Mg", "share_of_atoms": 0.25}], "energy_above_that_mixture_meV_per_atom": 49}, "structure": {"cell": {"a": 4.399, "c": 4.737}, "sites": [["Y", "1a", 0, 0, 0], ["Mg", "2e", 0, 0.5, 0.5], ["Al", "1c", 0.5, 0.5, 0]], "relaxed_in": "r²SCAN", "before_relaxation": {"source": "a calculated one from the Alexandria database", "space_group": "P4/mmm", "cell": {"a": 4.396, "c": 4.764}, "sites": [["Y", "1a", 0, 0, 0], ["Mg", "2e", 0, 0.5, 0.5], ["Al", "1c", 0.5, 0.5, 0]]}}, "notes_on_the_results": {"notes": ["The relaxed crystal is itself among the listed phases, one from Alexandria.", "No lower state came from starting with parallel or opposed spins."]}, "run_times": {"relaxation_and_ground_state": ["The learned potential PET-MAD, first guess at the structure, which DFT may not use (4 atoms): 12 s on 4 vCPUs (AMD EPYC).", "r²SCAN single point, 12 runs: from 5 s (4 atoms, 320 k-points, light settings) to 10 s (8 atoms, 192 k-points, spin-polarised, light settings) on 4 vCPUs (AMD EPYC), summing to 85 s.", "r²SCAN relaxation (4 atoms, 392 k-points, 4 steps): 9 s on 4 vCPUs (AMD EPYC).", "r²SCAN relaxation (4 atoms, 2,268 k-points, 5 steps): 10 s on 16 vCPUs (AMD EPYC).", "r²SCAN single point with band energies (4 atoms, 490 k-points, bands at 228 k-points): 9 s on 4 vCPUs (AMD EPYC).", "Together these used 10 vCPU-minutes."]}}